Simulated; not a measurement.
{"formula": "CdZn4O5", "space_group": "I-4m2", "property": "band gap", "method": {"name": "HSE06, without phonons or spin–orbit coupling, but for the values that name the coupling", "program": "dft", "known_error": "In our tests on 31 oxides and halides of Zn, Cd, Ga, In, Ge, Sn or Sb, HSE06's gap was nearly always narrower than the measured one, by 0.55 eV on average."}, "structure": {"cell": {"a": 3.276, "c": 23.454}, "sites": [["Cd", "2a", 0, 0, 0], ["Zn", "4e", 0, 0, 0.2028], ["Zn", "4e", 0, 0, 0.3914], ["O", "2c", 0, 0.5, 0.25], ["O", "4f", 0, 0.5, 0.0615], ["O", "4f", 0, 0.5, 0.6557]], "relaxed_in": "r²SCAN", "starting_structure": "a calculated one, made by putting other elements into a structure from the Materials Project or the Crystallography Open Database and relaxing it with the learned potential PET-OMat"}, "values": {"band_gap_eV": 1.89, "gap_type": "direct", "valence_top_at": "Γ", "conduction_bottom_at": "Γ", "least_direct_gap_eV": 1.89, "band_gap_with_spin_orbit_eV": 1.87}, "ground_state": {"method": "r²SCAN", "program": "dft", "energy_above_hull_meV_per_atom": 38, "band_gap_eV": 0.72, "magnetic_order": "none"}, "notes_on_the_results": {"notes": ["The gap with spin–orbit coupling is HSE06's, less the 0.02 eV that the coupling takes from the gap in r²SCAN on this structure."]}, "run_times": {"this_property": ["HSE06 single point (10 atoms, 144 k-points): 14 min on 16 vCPUs (AMD EPYC).", "r²SCAN+SOC single point with band energies (10 atoms, 128 k-points, with a search for the band edges): 69 s on 16 vCPUs (AMD EPYC).", "Together these used 4.0 vCPU-hours.", "Of these, the runs added for a study of the band edges with spin–orbit coupling used 18 vCPU-minutes."]}}